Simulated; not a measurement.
{"formula": "Cu2Sb", "space_group": "P4/nmm", "property": "surface energy and work function", "of": {"face": "(1 0 1)", "termination": "Cu, with Cu at 0.78 Å and Sb at 1.46 Å beneath it as cut"}, "method": {"name": "r²SCAN on a slab", "program": "dft", "known_error": "In our r²SCAN tests, work functions were 0.2 eV too low on average and up to 0.7 (37 faces of 16 crystals), and five elements' mean surface energies within 21% of measurement; compounds' are untested."}, "notes": ["The surface stress is rough: in our test on one face of a metal, it went from 0.8 to 1.9 N/m with the mesh and the thickness.", "The cut parts a slightly buckled plane of atoms, and a face that ends in the whole plane can have very different values.", "The cut breaks 27.6 Cu–Cu (2.57 to 2.83 Å) and 20.7 Cu–Sb (2.70 to 2.83 Å) bonds per nm², for the two new faces together.", "The slab is bare and stoichiometric. A learned potential (PET-OMat) chose its cut and starting positions, from which r²SCAN relaxed it. A reconstruction may have been missed, and no other thickness was tried.", "The values leave out spin–orbit coupling."], "values": {"surface_energy_J_per_m2": 0.9, "work_function_eV": 4.32, "tensile_surface_stress_averaged_over_directions_N_per_m": -0.6, "outer_atoms_move_out_from_slab_middle_A": {"Cu": -0.5}}, "structure": {"origin_choice": 2, "cell": {"a": 3.999, "c": 6.057}, "sites": [["Cu", "2a", 0.75, 0.25, 0], ["Cu", "2c", 0.25, 0.25, 0.2654], ["Sb", "2c", 0.25, 0.25, 0.7016]], "relaxed_in": "r²SCAN", "starting_structure": "a measured one from the Crystallography Open Database", "slab": {"atoms": 30, "thickness_A": 16.7, "surface_cell": {"a": 4.0, "b": 7.26, "gamma": 90.0}}}, "ground_state": {"method": "r²SCAN", "program": "dft", "energy_above_hull_meV_per_atom": 31, "magnetic_order": "none"}, "notes_on_the_results": {"notes": ["Another cut of this face gives 0.95 J/m²."]}, "run_times": {"this_property": ["The learned potential PET-OMat, first guess at the structure, which DFT may not use (6 atoms): 10 s on 4 vCPUs (AMD EPYC).", "The learned potential PET-OMat, screening and relaxations of candidate slabs, 3 runs (at most 112 atoms): from 40 s (1 face) to 5.4 min (12 faces) on 16 vCPUs, summing to 7.0 min.", "r²SCAN relaxation in a fixed cell (18 atoms, 100 k-points, cell with vacuum, 4 steps): 25 s on 4 vCPUs (Intel Xeon 6975P-C).", "r²SCAN relaxation in a fixed cell, 3 runs (cell with vacuum): from 57 s (24 atoms, 60 k-points, 4 steps) to 2.0 min (30 atoms, 50 k-points, 4 steps) on 16 vCPUs (Intel Xeon), summing to 3.9 min.", "r²SCAN single point, 4 runs: from 23 s (6 atoms, 2,156 k-points) to 88 s (6 atoms, 2,240 k-points) on 4 vCPUs (Intel Xeon), summing to 3.4 min.", "r²SCAN single point, 3 runs (cell with vacuum): from 34 s (24 atoms, 126 k-points) to 2.3 min (30 atoms, 112 k-points) on 16 vCPUs (Intel Xeon), summing to 4.1 min.", "Together these used 4.2 vCPU-hours.", "These runs were for 4 cuts of its faces together."]}}